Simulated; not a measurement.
{"formula": "TaFeGa", "space_group": "P-62m", "property": "relaxed structure and formation energy", "method": {"name": "r²SCAN", "program": "dft", "known_error": "On magnetic metals in our tests, it missed measured formation enthalpies by 0.08 eV per atom and volumes by 2% on average. Its competing phases and elements may have used any of our builds. Put on one zero, their energies agreed within 0.13 meV per atom in nine of ten, but about one magnetic run in fifty ended in another state."}, "notes": ["A learned potential took the relaxation's first steps, and DFT finished it. No distortion of lower symmetry was looked for, except any that an order of spins or orbitals brings, so the crystal may be unstable against one.", "The values with spin–orbit coupling rest on a further run, with no atom moved and the spins started along c. All the others leave it out.", "The hull is built from a list of measured and predicted phases of these elements, in the same method. Most of those were relaxed by a learned potential and then loosely by DFT, which in a few left the potential's cell as it was.", "In our tests the cohesive energies of 22 transition metals missed by 0.4 eV per atom on average, and a compound carries its elements' errors in proportion.", "The states at the Fermi level are averaged over about 0.1 eV.", "A label such as Fe1 counts that element's sites, in the structure's order.", "The formation energy is relative to bcc Ta, ferromagnetic bcc Fe and α-Ga.", "Our list of phases has no other structure of this formula, so none was compared.", "r²SCAN puts the magnetic metals Cr, Fe and Co too low in energy beside many of their compounds, so one that has been made can seem unstable, most of all where that element is among its competing phases. In our tests, the formation energies of CoSb, Co₂P, Zr₂Co, HfCo₂, FeGe, FeSi and Cr₃Si lay about 0.1 to 0.2 eV per atom above measured ones, but those of Pt's alloys with Cr or Fe (CrPt₃, FePt, FePt₃ and Fe₃Pt) lay about as far below.", "A non-collinear magnetic order, of which none was calculated, may be lower.", "r²SCAN can give a metal moments that are too large, or that the real one lacks, and can choose the wrong order."], "caution": "Some of these results are doubtful; see the notes after them.", "values": {"formation_energy_eV_per_atom": -0.137, "energy_above_hull_meV_per_atom": 121, "cohesive_energy_eV_per_atom": 5.29, "band_gap_eV": 0.0, "states_at_fermi_level_per_eV_per_atom": 0.42, "unenhanced_sommerfeld_coefficient_mJ_per_K2_per_mol_of_atoms": 1.0, "density_g_per_cm3": 11.93, "volume_Å3_per_atom": 14.22, "magnetic_order": "antiferromagnetic", "kind_of_order_is_decided_in_this_method": true, "net_moment_μB_per_formula_unit": 0.0, "formation_energy_with_spin_orbit_eV_per_atom": -0.138, "band_gap_with_spin_orbit_eV": 0.0, "states_at_fermi_level_with_spin_orbit_per_eV_per_atom": 0.43, "dimensions_of_bonding": 3, "is_polar": false, "nearest_neighbours_Å": {"Fe–Ga": 2.49, "Ta–Fe": 2.66}, "neighbours": {"Ta": "5 Fe at 2.66 Å, 6 Ga (2 at 2.80 and 4 at 2.83 Å) and 2 Ta at 3.02 Å", "Fe1": "6 Ga at 2.49 Å and 3 Ta at 2.66 Å", "Fe2": "3 Ga at 2.52 Å, 6 Ta at 2.66 Å and 2 Fe at 3.02 Å", "Ga": "4 Fe (2 at 2.49 and 2 at 2.52 Å), 6 Ta (2 at 2.80 and 4 at 2.83 Å) and 2 Ga at 3.02 Å"}, "lowest_mixture_of_other_formulas": [{"formula": "Ta3Ga2", "space_group": "P4/mbm", "share_of_atoms": 0.556, "formation_energy_eV_per_atom": -0.364, "structure_is_from": "the Materials Project"}, {"formula": "Fe3Ga", "space_group": "Pm-3m", "share_of_atoms": 0.444, "formation_energy_eV_per_atom": -0.126, "structure_is_from": "the Materials Project"}], "energy_above_that_mixture_meV_per_atom": 121}, "structure": {"cell": {"a": 6.994, "c": 3.02}, "sites": [["Ta", "3f", 0.3799, 0, 0], ["Fe", "1a", 0, 0, 0], ["Fe", "2d", "1/3", "2/3", 0.5], ["Ga", "3g", 0.7165, 0, 0.5]], "relaxed_in": "r²SCAN", "before_relaxation": {"source": "a calculated one from the Alexandria database", "space_group": "P-62m", "cell": {"a": 6.981, "c": 3.034}, "sites": [["Ta", "3f", 0.3837, 0, 0], ["Fe", "1a", 0, 0, 0], ["Fe", "2d", "1/3", "2/3", 0.5], ["Ga", "3g", 0.7203, 0, 0.5]]}}, "notes_on_the_results": {"notes": ["In its magnetic order, a distortion shifts atoms by up to 0.05 Å, which is averaged out in the structure that is given."]}, "run_times": {"relaxation_and_ground_state": ["The learned potential PET-OMat, first guess at the structure, which DFT may not use (9 atoms): 7 s on 4 vCPUs (AMD EPYC).", "r²SCAN single point, 2 runs (9 atoms, spin-polarised): 56 s (432 k-points, light settings) and 57 s (128 k-points) on 4 vCPUs (AMD EPYC).", "r²SCAN relaxation, 8 runs (spin-polarised): from 11 s (9 atoms, 432 k-points, 5 steps) to 32 s (18 atoms, 144 k-points, 6 steps) on 16 vCPUs (AMD EPYC), summing to 2.8 min.", "r²SCAN relaxation (9 atoms, 432 k-points, 7 steps): 20 s on 4 vCPUs (AMD EPYC).", "r²SCAN single point, 8 runs (9 atoms): from 11 s (468 k-points, light settings) to 49 s (468 k-points, spin-polarised, light settings) on 4 vCPUs, summing to 3.8 min.", "r²SCAN single point, 17 runs (spin-polarised): from 8 s (18 atoms, 6×6×6 k-mesh, light settings) to 84 s (18 atoms, 512 k-points) on 16 vCPUs, summing to 6.7 min.", "r²SCAN relaxation, with its SCF unconverged (9 atoms, 324 k-points, spin-polarised, 1 step): 73 s on 16 vCPUs (AMD EPYC).", "r²SCAN relaxation (9 atoms, 324 k-points, spin-polarised, 9 steps): 4.8 min on 16 vCPUs (AMD EPYC).", "r²SCAN single point with band energies (18 atoms, 392 k-points, bands at 135 k-points, spin-polarised): 39 s on 16 vCPUs (AMD EPYC).", "r²SCAN single point with density of states (18 atoms, 96 k-points, 768-point k-mesh for the density of states, spin-polarised): 24 s on 16 vCPUs (AMD EPYC).", "r²SCAN+SOC single point with density of states (18 atoms, 96 k-points, 768-point k-mesh for the density of states): 57 s on 16 vCPUs (AMD EPYC).", "Together these used 5.1 vCPU-hours."]}}